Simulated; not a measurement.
{"formula": "Sr2CuSi2O7", "space_group": "P-42_1m", "property": "piezoelectric response", "method": {"name": "r²SCAN, from the Berry phases and stresses of strained cells, the Born charges and the vibrations at Γ, at 0 K, with those charges from Berry phases, and with the electronic permittivity in HSE06, in its magnetic order", "program": "dft", "known_error": "In our tests of r²SCAN on three crystals like wurtzite, d₃₃ was 2 to 20% from the measured one, and a soft crystal's coefficients, or those whose electrons' and atoms' parts largely cancel, can be much further off; none of those tests was on a magnet."}, "notes": ["Perturbation theory here doesn't take r²SCAN with spin, so the electronic permittivity, on which k² and g rest in part, is HSE06's. In our tests HSE06's electronic permittivity was 5% below the measured one in MnO, and 7 to 25% below PBEsol+U's in four oxides.", "The coefficients are the independent ones of one domain, in Voigt's notation, with x along a and y in the plane of a and b. e is for a held strain, and d for a free crystal.", "The remaining notes are on the crystal's structure and ground state.", "r²SCAN can choose the wrong magnetic order, or give one to a crystal that really has none."], "caution": "The crystal's structure or ground state is in some doubt; see the notes after the results.", "values": {"largest_longitudinal_e_C_per_m2": 0.08, "largest_longitudinal_d_pC_per_N": 1.6, "largest_shear_d_pC_per_N": 6.0, "size_of_hydrostatic_d_pC_per_N": 0.0, "largest_longitudinal_g_mV_m_per_N": 20.0, "largest_thickness_coupling_k2_percent": 0.0, "largest_shear_thickness_coupling_k2_percent": 1.6, "largest_clamped_film_e31f_C_per_m2": 0.26, "largest_harvesting_figure_GPa": 0.9, "e_C_per_m2": {"e14": 0.22, "e36": -0.23}, "d_pC_per_N": {"d14": 6.0, "d36": -3.9}, "elastic_constants_GPa": {"C11": 170, "C12": 83.7, "C13": 59.1, "C33": 139, "C44": 36.6, "C66": 58.2}}, "structure": {"cell": {"a": 8.126, "c": 5.048}, "sites": [["Sr", "4e", 0.1662, 0.6662, 0.4919], ["Cu", "2a", 0, 0, 0], ["Si", "4e", 0.3637, 0.8637, 0.0363], ["O", "2c", 0, 0.5, 0.8488], ["O", "4e", 0.3651, 0.8651, 0.7194], ["O", "8f", 0.081, 0.1931, 0.8219]], "relaxed_in": "r²SCAN", "starting_structure": "a calculated one from the Materials Project"}, "ground_state": {"method": "r²SCAN", "program": "dft", "energy_above_hull_meV_per_atom": 37, "magnetic_order": "antiferromagnetic"}, "notes_on_the_results": {"notes": ["The longitudinal e is largest in size along (x, y, z) = (0.58, 0.58, 0.58), at +0.08 C/m². Of that, +0.15 comes from the electrons with the atoms held, and −0.07 from the atoms' shifts, to which the vibration at 902 cm⁻¹ (56% O and 44% Si, by kinetic energy) gives −0.18.", "A plate's most nearly longitudinal thickness vibration has a coupling k² of under 0.1%, however the plate is cut. A shear thickness vibration's k² is up to 1.6%, with the normal along the lattice's [110]. Its motion is along (x, y, z) = (0.00, 0.00, 1.00), with an e of 0.22 C/m² in size and a stiffness at zero field of 36.6 GPa. The static permittivity along that normal is 9.1.", "In a film that its substrate holds in the plane, the transverse coefficient e₃₁,f, which is the charge on its faces for a stretch in the plane, is up to 0.26 C/m² in size, with the film's normal along (x, y, z) = (0.48, 0.48, 0.73). With that normal, e₃₁,f is −0.26 C/m² for a stretch along (x, y, z) = (−0.52, −0.52, 0.68), against +0.13 for one across that. Of the −0.26, −0.14 comes from the electrons with the atoms held, and −0.12 from the atoms' shifts, to which the vibration at 110 cm⁻¹ (66% Sr and 17% O, by kinetic energy) gives −0.20. The harvesting figure e₃₁,f²/ε is up to 0.9 GPa, with the normal along (x, y, z) = (0.46, 0.46, 0.76), where the film's relative permittivity is 8.5.", "In size, the largest longitudinal d is 1.6 pC/N, along (x, y, z) = (0.58, 0.58, 0.58). The largest voltage coefficient g of a plate with electrodes on its faces, which is d over the free crystal's permittivity, both along its normal, is 20.0 mV m/N, along (x, y, z) = (0.57, 0.57, 0.59). The largest shear coefficient of any cut is 6.0 pC/N in size, with the field along a, and the shear in the plane normal to the field. The crystal isn't polar, so an equal pressure on all sides gives no polarisation.", "For comparison, the crystal was relaxed again and calculated wholly in PBEsol, with a U of 7 eV on Cu. Its volume there is 0.8% smaller. That gives a largest longitudinal e of 0.10 C/m² and d of 2.0 pC/N. That relaxation, and any run in PBEsol with phonons or Berry phases, count in this record's times, but not in its values.", "The remaining notes are on the crystal's structure and ground state.", "Without a U, the gap in r²SCAN of a compound with moments on an open d shell can be several times too narrow."]}, "run_times": {"this_property": ["r²SCAN finite-difference Γ-point phonons with their ground state (24 atoms, 72 k-points, spin-polarised): 31 min on 16 vCPUs (AMD EPYC).", "r²SCAN single point with Berry-phase polarisation, 29 runs (24 atoms, spin-polarised): from 77 s (112 k-points) to 4.8 min (200 k-points) on 16 vCPUs (AMD EPYC), summing to 1.7 h.", "HSE06 single point (24 atoms, 24 k-points, spin-polarised): 55 s on 16 vCPUs (AMD EPYC).", "HSE06 DFPT permittivity and Born charges with their ground state (24 atoms, 24 k-points, spin-polarised): 16 min on 32 vCPUs (AMD EPYC).", "PBEsol+U single point, 4 runs (24 atoms, spin-polarised): from 10 s (16 k-points, light settings) to 20 s (24 k-points) on 4 vCPUs (AMD EPYC), summing to 56 s.", "PBEsol+U single point (24 atoms, 128 k-points, spin-polarised): 17 s on 16 vCPUs (AMD EPYC).", "PBEsol+U search for the lowest filling of the orbitals, 2 runs (24 atoms, 8 k-points, spin-polarised, light settings): 10 to 39 s each on 4 vCPUs (AMD EPYC).", "PBEsol+U relaxation (24 atoms, 24 k-points, spin-polarised, 6 steps): 20 s on 16 vCPUs (AMD EPYC).", "PBEsol+U single point with band energies, 2 runs (24 atoms, 128 k-points, spin-polarised): 22 s (bands at 24 k-points) and 28 s (bands at 42 k-points) on 16 vCPUs (AMD EPYC).", "PBEsol+U DFPT Γ-point phonons, permittivity and Born charges with their ground state (24 atoms, 48 k-points, 96-point k-mesh for the field's response in a reduced basis, spin-polarised): 46 min on 16 vCPUs (Intel Xeon).", "PBEsol+U single point with Berry-phase polarisation, 3 runs (24 atoms, 45 k-points, spin-polarised): 83 s to 2.4 min each on 4 vCPUs (AMD EPYC), summing to 6.1 min.", "PBEsol+U single point with Berry-phase polarisation, 2 runs (24 atoms, 45 k-points, spin-polarised): 65 to 69 s each on 16 vCPUs (AMD EPYC).", "Together these used 57 vCPU-hours."]}}